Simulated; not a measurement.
{"formula": "CrNi2Rh", "space_group": "Pmm2", "property": "plasma frequency and Fermi velocity", "method": {"name": "r²SCAN", "program": "The DFT code and BoltzTraP2 26.3.1", "known_error": "In our tests on 28 metals, its plasma frequencies missed the measured ones by 13% in the median and were mostly too high, most of all in the magnets Fe and FeSn, at 1.7 and 2.6 times the measured."}, "notes": ["BoltzTraP2 interpolated the bands from 905 irreducible k-points. The sums over the Fermi surface are at 300 K, without spin–orbit coupling. The plasma frequency is Drude's, unscreened. All electrons are taken to have one mean free path λ, which isn't calculated. Correlations that make electrons heavier are left out.", "These are the figures of the magnetic order that is given, and can change much with that order.", "The remaining notes are on the crystal's structure and ground state.", "r²SCAN puts the magnetic metals Cr, Fe and Co too low in energy beside many of their compounds, so one that has been made can seem unstable, most of all where that element is among its competing phases.", "r²SCAN can give a metal moments that are too large, or that the real one lacks, and can choose the wrong order."], "structure": {"cell": {"a": 2.606, "b": 3.572, "c": 5.113}, "sites": [["Cr", "1a", 0, 0, 0], ["Ni", "1a", 0, 0, 0.4792], ["Ni", "1d", 0.5, 0.5, 0.2499], ["Rh", "1d", 0.5, 0.5, 0.7435]], "relaxed_in": "r²SCAN", "starting_structure": "a calculated one from the Alexandria database"}, "values": {"plasma_frequency_eV": 3.88, "rms_fermi_velocity_1e5_m_per_s": 2.61, "resistivity_times_mean_free_path_1e-16_ohm_m2": 9.31, "lowest_plasma_frequency_eV": 2.7, "highest_plasma_frequency_eV": 4.76, "resistivity_times_mean_free_path_along_best_axis_1e-16_ohm_m2": 6.79, "resistivity_times_mean_free_path_along_worst_axis_1e-16_ohm_m2": 15.8}, "ground_state": {"method": "r²SCAN", "program": "dft", "energy_above_hull_meV_per_atom": 71, "magnetic_order": "antiferromagnetic"}, "notes_on_the_results": {"notes": ["The plasma frequency is 4.76 eV along c, 3.89 along a and 2.70 along b, with a root mean square of 3.88. On their own k-mesh, these sums have 1.00 states per eV and atom at the Fermi level.", "The resistivity times λ is 6.79 × 10⁻¹⁶ Ω m² along c, 8.94 along a and 15.8 along b, with a harmonic mean of 9.31."]}, "run_times": {"this_property": ["r²SCAN single point with band energies, 6 runs (8 atoms, 960 k-points, spin-polarised): from 37 s (bands at 150 k-points) to 69 s (bands at 360 k-points) on 16 vCPUs (Intel Xeon), summing to 5.5 min.", "BoltzTraP2, band interpolation and Boltzmann transport, 3 runs (8 atoms, 18 bands): from 8 s (150 irreducible k-points) to 11 s (905 irreducible k-points) on 4 vCPUs (Intel Xeon), summing to 30 s.", "Together these used 89 vCPU-minutes."]}}